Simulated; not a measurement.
{"formula": "KInSe2", "space_group": "C2/c", "property": "relaxed structure and ground state", "method": {"name": "vdW-DF-cx", "program": "VASP 6.6.1", "in_general": "The crystal is relaxed with density functional theory in VASP, a plane-wave PAW code, using vdW-DF-cx, a nonlocal van der Waals functional, with spin. DFT starts from a learned potential's guess (PET-MAD or PET-OMat) where that lies near the starting structure, and from the starting structure too where the guess goes far. A few collinear magnetic orders are tried wherever a moment survives, and the relaxation keeps the starting symmetry unless such an order lowers it. All this is at 0 K, for perfectly ordered crystals, without zero-point energy, spin–orbit coupling or a Hubbard U. VASP gives the energies, forces and stresses, and our own optimiser moves the atoms and the cell, with the stress corrected for the finite cutoff."}, "structure": {"cell": {"a": 11.456, "b": 11.445, "c": 15.748, "beta": 100.44}, "sites": [["K", "8f", 0.0328, 0.1857, 0.387], ["K", "8f", 0.2178, 0.4379, 0.1215], ["In", "8f", 0.1007, 0.1879, 0.6556], ["In", "8f", 0.1478, 0.4369, 0.8431], ["Se", "4e", 0, 0.4209, 0.25], ["Se", "4e", 0, 0.9529, 0.25], ["Se", "8f", 0.049, 0.3142, 0.9482], ["Se", "8f", 0.1984, 0.0591, 0.552], ["Se", "8f", 0.2342, 0.188, 0.2506]], "relaxed_in": "vdW-DF-cx", "starting_structure": "a measured one from the Crystallography Open Database", "before_relaxation": {"space_group": "C2/c", "cell": {"a": 11.414, "b": 11.41, "c": 15.586, "beta": 100.6}, "sites": [["K", "8f", 0.0329, 0.1867, 0.3866], ["K", "8f", 0.2174, 0.4385, 0.1175], ["In", "8f", 0.1005, 0.1884, 0.656], ["In", "8f", 0.1477, 0.4368, 0.8438], ["Se", "4e", 0, 0.425, 0.25], ["Se", "4e", 0, 0.9499, 0.25], ["Se", "8f", 0.0493, 0.3126, 0.9466], ["Se", "8f", 0.2007, 0.0619, 0.5547], ["Se", "8f", 0.2372, 0.1881, 0.2497]]}}, "values": {"volume_Å3_per_atom": 31.73, "density_g_per_cm3": 4.08, "formation_energy_eV_per_atom": -0.889, "band_gap_eV": 1.54, "least_direct_gap_eV": 1.54, "magnetic_order": "none"}, "measured": ["Measured at an unlisted temperature: a = 11.414 Å, b = 11.410 Å, c = 15.586 Å and β = 100.60° (Hua Hsueh Hsueh Pao 58, 1005, 2000; COD 1526917). The relaxed volume is 1.8% larger. In the measured cell, the relaxed fractional coordinates put every atom within 0.07 Å of its measured place."], "notes_on_the_results": {"notes": ["Relaxed KInSe₂: space group C2/c, 32 atoms in the primitive cell, 31.73 Å³ per atom, 4.08 g/cm³", "Neighbours: K1 has 7 Se (6 at 3.26 to 3.43 and 1 at 4.09 Å) and 2 K at 4.05 and 4.06 Å [1 more Se at 4.23 Å]. K2 has 6 Se (2 at 3.36 and 4 at 3.49 Å) [distorted KSe₆ trigonal prism; 2 more Se at 4.17 to 4.21 Å]. In1 and In2 have 4 Se at 2.58 to 2.60 Å [InSe₄ tetrahedron, angles 102 to 113°]. Se1, Se2 and Se5 have 2 In at 2.60 Å (103° apart) and 4 K at 3.41 to 3.49 Å. Se3 has 2 In at 2.58 and 2.59 Å (102° apart) and 2 K at 3.26 and 3.36 Å. Se4 has 2 In at 2.59 and 2.60 Å (103° apart) and 3 K (1 at 3.27, 1 at 3.36 and 1 at 4.09 Å). The shortest K–In distance is 3.99 Å.", "Formation energy: −0.889 eV per atom, from bcc K (space group Im-3m), tetragonal In (space group I4/mmm) and trigonal Se (space group P3_121).", "Magnetism: no moments survive from a start with parallel spins.", "Band gap (vdW-DF-cx): 1.54 eV, direct, at Γ. The valence bands are as high at a point near k = (0.16, 0.16, −0.12), to within 0.01 eV. Here k is in the reciprocal axes of the conventional cell."]}, "run_times": {"this_calculation": ["The learned potential PET-MAD, first guess at the structure, which DFT may not use (32 atoms): 15 s on 4 vCPUs (AMD EPYC).", "VASP, vdW-DF-cx single point, 2 runs (32 atoms): 4.0 min (9 k-points, spin-polarised, light settings) and 8.6 min (24 k-points) on 32 vCPUs.", "The learned potential PET-OMat, finite-difference Hessian to precondition DFT's relaxation (32 atoms): 12 s on 4 vCPUs (AMD EPYC).", "VASP, vdW-DF-cx relaxation (32 atoms, 9 k-points, 3 steps): 9.6 min on 32 vCPUs (Intel Xeon).", "VASP, vdW-DF-cx single point with band energies (32 atoms, 12 k-points, bands at 71 k-points): 32 min on 32 vCPUs (AMD EPYC).", "Together these used 29 vCPU-hours."]}}